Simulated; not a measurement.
{"formula": "C11H21AuCl4N2", "space_group": "Cmc2_1", "property": "spin–orbit splittings at the band edges", "method": {"name": "r²SCAN with spin–orbit coupling", "program": "dft", "known_error": "In our tests on 11 semiconductors with no atom heavier than tellurium, r²SCAN's split-off energies were typically 5% under the measured ones (in Carrier and Wei, arXiv:cond-mat/0403409), while its gaps are usually too narrow, and its spin splittings have had only one test against measurement (Sakano et al., arXiv:1205.3005)."}, "notes": ["The bands, and so the gap, were made self-consistent with spin–orbit coupling, with no atom moved."], "caution": "The crystal's structure or ground state is in some doubt; see the notes after the results.", "values": {"r²SCAN_gap_without_the_coupling_eV": 1.58, "r²SCAN_gap_with_the_coupling_eV": 1.62, "valence_top_at": "Γ", "conduction_bottom_at": "Γ", "valence_spin_splitting_meV": 0, "valence_spin_splitting_coefficient_α_eV_Å": "under 0.05", "conduction_spin_splitting_meV": 0, "conduction_spin_splitting_coefficient_α_eV_Å": "under 0.05"}, "structure": {"cell": {"a": 9.762, "b": 14.591, "c": 11.505}, "sites": [["N", "4a", 0, 0.1459, -0.0005], ["N", "4a", 0, 0.2781, 0.0858], ["H", "4a", 0, 0.0653, 0.7236], ["H", "4a", 0, 0.0619, 0.1526], ["H", "4a", 0, 0.229, 0.2624], ["H", "4a", 0, 0.2705, 0.8995], ["H", "4a", 0, 0.5035, 0.0127], ["H", "8b", 0.0913, 0.1603, 0.778], ["H", "8b", 0.0909, 0.4147, 0.9421], ["H", "8b", 0.1298, 0.3643, 0.2614], ["H", "8b", 0.13, 0.0192, 0.5102], ["H", "8b", 0.1341, 0.038, 0.3593], ["H", "8b", 0.1328, 0.4742, 0.1957], ["H", "8b", 0.2206, 0.0582, 0.9194], ["H", "8b", 0.22, 0.3807, 0.1294], ["Au", "4a", 0, 0.2942, 0.5811], ["C", "4a", 0, 0.0726, 0.9092], ["C", "4a", 0, 0.1182, 0.7905], ["C", "4a", 0, 0.1299, 0.1171], ["C", "4a", 0, 0.2125, 0.1712], ["C", "4a", 0, 0.2365, 0.9824], ["C", "4a", 0, 0.3789, 0.1089], ["C", "4a", 0, 0.4302, 0.9938], ["C", "8b", 0.1291, 0.4007, 0.1785], ["C", "8b", 0.1294, 0.0152, 0.9259], ["Cl", "8b", 0.1664, 0.3398, 0.7099], ["Cl", "8b", 0.1665, 0.2467, 0.453]], "relaxed_in": "r²SCAN+rVV10", "starting_structure": "a measured one from the Crystallography Open Database"}, "ground_state": {"method": "r²SCAN+rVV10", "program": "dft", "energy_above_hull_meV_per_atom": 132, "magnetic_order": "none"}, "notes_on_the_results": {"notes": ["Without the coupling, neither edge is a threefold level that lies clear of the other bands, so no split-off energy is given.", "Spins at the valence edge: the band's two branches lie within 1 meV of each other. Near Γ they have no splitting that is linear in k, or one with a coefficient under 0.05 eV Å. The fit gives about 0.010, which is too small to be resolved here.", "Spins at the conduction edge: the band's two branches lie within 1 meV of each other. Near Γ they have no splitting that is linear in k, or one with a coefficient under 0.05 eV Å. The fit gives about 0.014, which is too small to be resolved here.", "The remaining notes are on the crystal's structure and ground state.", "In our tests on crystals of molecules, so narrow a gap in r²SCAN+rVV10 was typically 25 to 40% narrower than HSE06's."]}, "run_times": {"this_property": ["r²SCAN single point, 2 runs (78 atoms): 16 s (16 k-points) and 28 s (48 k-points) on 16 vCPUs (Intel Xeon).", "r²SCAN single point with band energies, 2 runs (78 atoms, 16 k-points): 30 s (bands at 36 k-points) and 46 s (bands at 17 k-points) on 16 vCPUs (Intel Xeon).", "r²SCAN+SOC single point with band energies (78 atoms, 16 k-points, with a search for the band edges over many further k-points): 4.7 min on 16 vCPUs (Intel Xeon).", "Together these used 1.8 vCPU-hours."]}}